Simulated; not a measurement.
{"formula": "La4GeTeSe2", "space_group": "P2/m", "property": "orbital make-up of the electronic states", "method": {"name": "r²SCAN+rVV10, with Löwdin's projections of the states", "program": "our DFT code", "known_error": "In our tests on 61 crystals, our DFT code and VASP agreed within 0.05 eV on a centre and 1 point on a share nine times in ten, but another choice of orbitals often changes a share by 10 to 60% of itself, and typically moves a centre by 0.1 eV, or by 0.3 for an early metal's d and 0.7 for a metal's p."}, "notes": ["Our DFT code projects the states on free atoms' orbitals, made orthogonal by Löwdin's method, and our own script averages over energy, so counts and shares are approximate.", "A shell's centre is the mean energy of the middle 80% of its filled states, over all its element's atoms, and its marks are the means around their 10% and 90% points. Its count includes its share of the bonds, so a formally empty shell has one too.", "Energies are from the Fermi level, and states are counted down to −12 eV, or −17 for La 5d, Ge 4s, Ge 4p, Te 5s, Te 5p and Se 4p. A shell may have gaps between its marks, so its centre is a mean and needn't be a level. Weight in a distant band can pull a mark far out, and the centre too.", "Densities of states are of both spins, and are converged to about 5%, except beside narrow peaks and in dips. Those at the Fermi level are averaged over about 0.1 eV, so beside a steep edge they take in its tail.", "The rest of the states lies in shells that aren't named, such as most elements' outer s, or in no orbital, as between the atoms. Most metals' empty p shells aren't projected on, so their neighbours' counts and shares take in part of that weight.", "The d shell of La is wide enough to take in part of the neighbours' states, so its weight in the filled states and at the Fermi level can be too high.", "The f shell of La is empty in the free atom, so its count is mixed in from other states, and its weight in the filled states and at the Fermi level depends much on the projection.", "These states are calculated without spin–orbit coupling, which would split Se 4p and Te 5p."], "values": {"filled_shells": {"La 5d": {"electrons_per_atom": 2.1, "centre_eV": null, "lower_mark_eV": null, "upper_mark_eV": -0.4}, "La 4f": {"electrons_per_atom": 0.2, "centre_eV": -2.1, "lower_mark_eV": -4.4, "upper_mark_eV": -0.2}, "Ge 4s": {"electrons_per_atom": 1.4, "centre_eV": -7.71, "lower_mark_eV": -7.8, "upper_mark_eV": -7.2}, "Ge 4p": {"electrons_per_atom": 3.0, "centre_eV": -1.46, "lower_mark_eV": -2.0, "upper_mark_eV": -1.0}, "Te 5s": {"electrons_per_atom": 1.5, "centre_eV": -12.06, "lower_mark_eV": -12.1, "upper_mark_eV": -12.0}, "Te 5p": {"electrons_per_atom": 4.3, "centre_eV": -3.78, "lower_mark_eV": -4.8, "upper_mark_eV": -3.2}, "Se 4p": {"electrons_per_atom": 4.5, "centre_eV": -4.16, "lower_mark_eV": -4.9, "upper_mark_eV": -3.4}}, "states_at_the_fermi_level_per_eV_per_atom": 0.4, "mean_states_per_eV_per_atom_in_ranges_from_the_fermi_level": {"−1.5 to 0 eV": 0.44, "−0.3 to 0 eV": 0.39, "0 to 0.3 eV": 0.42, "0 to 1.5 eV": 0.9}, "shares_at_the_fermi_level_percent": {"La 5d": 73, "La 4f": 13, "Ge 4p": 4, "Se 4p": 3, "Te 5p": 2, "the rest": 5}, "states_at_the_fermi_level_per_eV_per_atom_of_its_element": {"La 5d": 0.58, "La 4f": 0.1, "Ge 4s": 0.002, "Ge 4p": 0.13, "Te 5s": 0.001, "Te 5p": 0.06, "Se 4p": 0.054}}, "structure": {"cell": {"a": 7.582, "b": 4.397, "c": 7.705, "beta": 109.39}, "sites": [["La", "2m", 0.2574, 0, 0.7681], ["La", "2n", 0.2474, 0.5, 0.2364], ["Ge", "1a", 0, 0, 0], ["Te", "1f", 0, 0.5, 0.5], ["Se", "1e", 0.5, 0.5, 0], ["Se", "1g", 0.5, 0, 0.5]], "relaxed_in": "r²SCAN+rVV10", "starting_structure": "a calculated one from the Alexandria database"}, "ground_state": {"method": "r²SCAN+rVV10", "program": "our DFT code", "energy_above_hull_meV_per_atom": 25, "magnetic_order": "none"}, "notes_on_the_results": {"notes": ["Part of La 5d lies far down, among the s bands, which pull its lower mark down to −8.1 eV, and can pull its centre too, which comes out at −2.85 eV, so neither is given as a value.", "Within 1.5 eV of the Fermi level the density of states, per eV and atom and averaged over about 0.1 eV, is highest (2.98) at the upper end of that range. Within 1.5 eV of the Fermi level it is lowest (0.13) at −0.85 eV."]}, "run_times": {"this_property": ["Our DFT code, r²SCAN+rVV10 single point with density of states (8 atoms, 200 k-points, 1,215-point k-mesh for the density of states): 36 s on 16 vCPUs (AMD EPYC)."]}}